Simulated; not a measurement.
{"formula": "AgInTeSe", "space_group": "Cc", "property": "point defect", "of": {"defect": "F on Se's site"}, "method": {"name": "HSE06 supercell at one k-point, with the atoms held where r²SCAN+rVV10 left them after a search in PBEsol, and corrected for its size", "program": "VASP 6.6.1, with our DFT code for the band gap and the permittivities, and pydefect 0.10.1 for the correction"}, "notes": ["Only the nearest neighbours are listed, so longer bonds may be left out.", "A shallow level's depth isn't the hybrid's own, since the model takes its mass and permittivity from the study in r²SCAN.", "The remaining notes are on the crystal's structure and ground state.", "r²SCAN+rVV10 puts Cu's and Ag's filled d levels too high, so such a compound's gap is typically 0.6 to 1.1 eV too narrow, and can close.", "With spin–orbit coupling a gap in r²SCAN+rVV10 is usually too narrow, so it needn't be nearer the real one than the gap without."], "caution": "Some of these results are doubtful; see the notes after them.", "structure": {"cell": {"a": 8.888, "b": 8.899, "c": 7.527, "beta": 125.23}, "sites": [["Ag", "4a", 0, 0.1396, 0], ["In", "4a", 0.0198, 0.383, 0.4984], ["Te", "4a", 0.135, 0.1214, 0.7482], ["Se", "4a", 0.1362, 0.3796, 0.2495]], "relaxed_in": "r²SCAN+rVV10", "starting_structure": "a calculated one from the Open Quantum Materials Database"}, "values": {"host_band_gap_eV": 0.92, "stable_charges": [1, 0], "transition_levels": [{"charges": "+1/0", "above_valence_band_eV": 0.91, "below_conduction_band_eV": 0.01, "kind": "shallow donor"}]}, "ground_state": {"method": "r²SCAN+rVV10", "program": "our DFT code", "energy_above_hull_meV_per_atom": 7, "magnetic_order": "none"}, "notes_on_the_results": {"notes": ["Charges from +1 to −3 were calculated, in a supercell of 48 atoms whose images lie 11.7 Å apart. There, at one mean-value k-point, away from Γ, VASP relaxed 17 defect structures with PBEsol, and then, with r²SCAN+rVV10, the best at each charge that the defect held. A relaxation stops, often at its first step in the second functional, once it is predicted to gain under 4 meV more in the first or 8 meV in the second, and that gain is counted. One that runs out of steps may have up to 50 meV left. The size correction (after Kumagai and Oba) uses a static permittivity of 10.3 to 11.2 by axis, from our DFT code's perturbation theory with r²SCAN. That functional gives this crystal a direct gap of only 0.48 eV, so the permittivity is a rough one, from a coarse k-mesh that avoids the points of high symmetry.", "VASP then ran HSE06 on three of the defect's structures and on the perfect cell, with the atoms held. Those are the states that were stable in r²SCAN or might become so, and the hybrid hasn't tested any other charge. The valence-band top is the perfect cell's highest level, moved by r²SCAN's step from its k-point to the true top, and the gap of 0.9 eV is HSE06's by our DFT code. These values leave out spin–orbit coupling, which narrows the ground state's gap by 0.10 eV.", "As the Fermi level rises through the gap, the defect's charge goes from +1 to 0. (+1/0) is shallow: no deeper state of its electron was found, and a hydrogen-like model with a calculated band mass of 0.09 free-electron masses binds it by roughly 0.011 eV. No negative state was found to be stable in the gap (though the crossing (+1/−1) lies only 0.16 eV inside the conduction band).", "Counting from the valence-band top, the study from r²SCAN+rVV10's energies, in the same gap, has (+1/−1) at 0.86 eV.", "At a charge of +1, it has 2 In at 2.18 Å, where Se had 2 In at 2.61 Å and 2 Ag at 2.64 Å (of which 2 Ag are now 4.02 to 4.05 Å away), and lies 1.0 Å off the site, and 2 Ag atoms have moved 0.7 to 0.8 Å away from the defect's site."], "on_the_method": {"known_error": "Twenty donors' levels were 0.13 eV from measured ones on average, but the eight deeper than 0.1 eV were 0.3 off and the worst 1.2."}}, "run_times": {"this_property": ["Our DFT code, r²SCAN single point, 2 runs (8 atoms): 12 s (36 k-points) and 30 s (180 k-points) on 4 vCPUs (AMD EPYC).", "Our DFT code, r²SCAN single point with band energies (8 atoms, 100 k-points, bands at 146 k-points): 18 s on 16 vCPUs (AMD EPYC).", "Our DFT code, r²SCAN single point with band energies (8 atoms, 100 k-points, bands at 5 k-points): 19 s on 4 vCPUs (AMD EPYC).", "Our DFT code, HSE06 single point with band energies (8 atoms, 75 k-points, bands at 1 k-point): 2.7 min on 16 vCPUs (AMD EPYC).", "Our DFT code, HSE06 single point (8 atoms, 75 k-points): 2.3 min on 16 vCPUs (AMD EPYC).", "Our DFT code, r²SCAN single point with band energies (8 atoms, 75 k-points, bands at 4 k-points): 14 s on 4 vCPUs (AMD EPYC).", "Our DFT code, r²SCAN DFPT permittivity and Born charges with their ground state (8 atoms, 32 k-points): 2.3 min on 16 vCPUs (AMD EPYC).", "Our DFT code, r²SCAN DFPT Γ-point phonons with their ground state (8 atoms, 32 k-points): 12 min on 16 vCPUs (AMD EPYC).", "pydefect, finite-size charge corrections, 23 runs: 2 to 4 s each on 4 vCPUs (AMD EPYC), summing to 54 s.", "Its runs, timed or not, include those on the perfect crystal, and the semilocal search for the defect's structures."]}}